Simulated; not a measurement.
{"film": "amorphous In–Ga–Zn oxide (In:Ga:Zn = 5:1:3)", "defect": "two H in an oxygen vacancy", "method": "Plane-wave PAW DFT in VASP 6.6.1, with the potentials In_d, Ga_d_GW, Zn, O and H, at 450 eV, in a periodic amorphous cell of about 72 metal atoms, made self-consistent at the one k-point (¼, ¼, ¼). Each run begins with a rough one in PBEsol, which in a charged cell gives a BRMIX warning, as it starts from neutral atoms. Every run is a single point at a structure that r²SCAN relaxed in our DFT code, in a cell that a learned potential had quenched. A defect's structure is a minimum from a search about one site. It needn't be the lowest there, nor its charge the stable one. The cell has one defect for about 100 O, and a uniform background cancels any charge. Its O are matched to the perfect film's by the least movement, which also names any vacant site, and a distance from the defect is from the nearest of that site and its H. r²SCAN and LAK are meta-GGAs, and HSE06 is a screened hybrid. A quadrupole coupling, as NMR sees it, is C_Q = eQV_zz/h, where V_zz is the largest principal value in size of the electric field gradient at the nucleus, with the atoms at rest and no spin. η is that tensor's asymmetry, from 0 to 1, and near 1 the sign of C_Q means little. Q is 2.85783 for ²H, −25.58 for ¹⁷O, 772 for ¹¹⁵In, 107 for ⁷¹Ga and 122 for ⁶⁷Zn, in mb (Pyykkö, Mol. Phys. 116, 1328, 2018), the last good to 8%. The cores are frozen, so their polarisation is left out. The atoms described are any H, any hydroxyl's O, the nearest metal to any H on metal and, where electrons are trapped, the nearby metal or pair of metals whose spheres gain most s electrons in r²SCAN. Beside an H, those must also match the metals that hold the electrons in our DFT code. If that leaves no O or no metal, the most changed one is added, which is that within 4 Å whose 1s level the defect moves most, up or down. In, Ga and Zn count as bonded to O within 2.65, 2.35 and 2.5 Å, and to H within 2.45, 2.2 and 2.25, and H to O within 1.3.", "film's_making": "The film is modelled by 6 cubic, periodic and stoichiometric cells of 168 atoms, with no surface and no hydrogen of their own. A learned potential cooled each from a melt, at 10 K/ps from 1,900 to 700 K, at no pressure. 2 more of this film's cells were dropped for beginning to crystallise. r²SCAN relaxed the cells to zero pressure, though a cube keeps a shear stress of about 1 GPa, and aged them: it put a vacancy (neutral, and +2) or a proton at each O, or a hydride beside each metal atom, relaxed, undid that and relaxed again, and kept any form that was over 0.04 eV lower with no O–O or metal–metal bond. A wider search can still find lower ones. A sputtered or ALD film isn't made so, and its structure may differ.", "known_errors": "Against PySCF's r²SCAN with all electrons in 11 small molecules, the gradients at In, Ga and Zn were on average 10 to 12% too small with the usual potentials, and 2 to 4% with semicore ones, which free the next s and p shells. With either they were about 4% too small at O, and 3% too large at H. In four cells of amorphous InGaZnO₄, semicore potentials raised In's by 10%, Ga's by 9% and Zn's by 4%. No value here is corrected for that. In five defects' cells with the usual potentials, a cutoff of 600 eV or four k-points moved an element's in r²SCAN by under 1% on average. No larger cell was tried, and no second code has repeated a film.", "lab_check": "Against seven measured couplings of Zn, Ga and O in crystalline oxides and hydroxides, r²SCAN's median miss was 20%, which misses our bar of 15%, LAK's 20% and HSE06's 18%. r²SCAN's were 20 to 26% too small at three Ga, 43% at the one Zn, and up to 17% too large at three O. With semicore potentials, which we tried afterwards, its median miss was 18%. We found none at In or H, or in a film.", "series": "Quadrupole couplings: pairs of H in oxygen vacancies in amorphous In–Ga–Zn oxide (In:Ga:Zn = 5:1:3)", "cell": {"name": "cell 5, site 83", "atoms_with_no_defect": "In40 Ga8 Zn24 O96", "side_Å": 12.97, "film's_density_g/cm³": 6.31}, "charge": "+2", "hydrogen_is": "one H on metal and a hydroxyl", "metals_about_the_vacant_site_in_the_perfect_film": "In2GaZn", "atoms_within_4_Å_of_the_defect_or_described_below,_by_their_numbers_in_this_cell,_xyz_in_Å": "the vacant site: 0.23 -0.36 0.83; H 167: 0.00 0.00 0.00; H 168: 0.70 -0.76 -2.66; O 121: 1.47 -0.15 -2.54; In 30: 1.55 0.78 -0.47; O 131: -0.30 -2.18 -3.41; In 17: -1.88 0.56 0.70; Zn 48: 0.73 0.68 2.74; O 160: -1.52 -1.14 2.02; Zn 69: 2.75 -1.74 -2.80; Ga 47: -0.23 -2.46 1.71; Zn 53: -1.72 -1.30 -2.58; Zn 51: 0.34 -1.41 -5.08; Zn 57: 1.19 1.49 -3.80; O 150: -0.87 1.78 2.08; O 157: 1.65 1.94 1.46; O 74: -2.62 -0.34 -1.05; O 72: 2.03 -2.50 -4.58; O 136: -0.64 -3.06 0.05; O 95: 1.64 -2.88 1.41; O 101: 0.12 0.51 -5.26; O 126: 2.05 -0.70 3.15; O 98: 3.19 -0.07 0.32; O 111: 2.00 -3.39 -1.82; O 138: -1.71 2.38 -0.87; In 10: 3.30 -1.62 1.62; O 112: 1.71 2.55 -1.52; In 14: 0.70 -4.07 -3.64; O 122: -2.57 0.18 -3.63; Zn 65: 0.19 3.32 1.57; Zn 63: 1.10 -3.94 -0.24; O 75: 4.38 -1.55 -1.84; O 139: -0.39 2.76 -3.82; Zn 60: -2.94 1.32 -2.13; In 2: -0.14 3.51 -1.69; O 99: 0.01 0.81 4.59; O 158: -0.14 -3.50 3.24", "about_this_form": ["The perfect film here is a lower form of the cell, to which the search for this defect led."], "nuclei": [{"nucleus": "²H of atom 167", "is": "an H on metal", "neighbours_(and_how_many_O_each_metal_has)": "In at 1.79 Å (4 O), In at 2.08 Å (5 O); nearest O at 2.77 and 2.84 Å", "C_Q_MHz": {"r²SCAN": 0.062, "LAK": 0.064, "HSE06": 0.063}, "η": {"r²SCAN": 0.11, "LAK": 0.11, "HSE06": 0.11}}, {"nucleus": "²H of atom 168", "is": "a hydroxyl's H", "neighbours_(and_how_many_O_each_metal_has)": "nearest O at 0.987 and 1.89 Å; its O has Zn at 2.06 Å (4 O), Zn at 2.09 Å (4 O), In at 2.27 Å (4 O)", "C_Q_MHz": {"r²SCAN": 0.234, "LAK": 0.233, "HSE06": 0.235}, "η": {"r²SCAN": 0.02, "LAK": 0.02, "HSE06": 0.02}}, {"nucleus": "¹⁷O of atom 121", "is": "a hydroxyl's O", "neighbours_(and_how_many_O_each_metal_has)": "Zn at 2.06 Å (4 O), Zn at 2.09 Å (4 O), In at 2.27 Å (4 O); H at 0.987 Å", "from_the_defect_Å": 0.99, "in_the_perfect_film": "Zn at 1.94 Å (4 O), Zn at 1.97 Å (4 O), In at 2.11 Å (5 O)", "moved_from_there_Å": 0.25, "in_the_perfect_film_in_r²SCAN": {"C_Q_MHz": 3.99, "η": 0.21}, "C_Q_MHz": {"r²SCAN": -4.83, "LAK": -5.11, "HSE06": -4.87}, "η": {"r²SCAN": 0.3, "LAK": 0.28, "HSE06": 0.29}}, {"nucleus": "¹¹⁵In of atom 30", "is": "the nearest metal to an H on metal", "neighbours": "O at 2.02, 2.07, 2.26 and 2.27 Å; H at 1.79 Å; nearest metal Zn at 3.31 Å", "from_the_defect_Å": 1.79, "in_the_perfect_film": "O at 2.04, 2.11, 2.11, 2.14 and 2.33 Å; nearest metal Zn at 3.16 Å", "moved_from_there_Å": 0.08, "in_the_perfect_film_in_r²SCAN": {"C_Q_MHz": -186, "η": 0.69}, "C_Q_MHz": {"r²SCAN": 247, "LAK": 247, "HSE06": 259}, "η": {"r²SCAN": 0.07, "LAK": 0.06, "HSE06": 0.09}}], "other_atoms_within_4_Å": {"columns": "the atom (and its neighbours), its distance from the defect in Å, C_Q in MHz in the perfect film in r²SCAN, the same here in r²SCAN, LAK and HSE06, and η here in r²SCAN", "rows": ["O 131 (InZn2) 1.89 3.97 4.45 4.24 4.62 0.82", "In 17 (5 O and 1 H, was 6 O) 2.08 219 226 224 237 0.69", "Zn 48 (4 O, was 5 O) 2.23 15.5 41.2 42.1 41.3 0.17", "O 160 (In2Ga) 2.25 -3.32 4.83 4.54 5.06 0.85", "Zn 69 (4 O) 2.27 21.3 -22.0 -22.4 -23.0 0.57", "Ga 47 (4 O, was 5 O) 2.32 8.8 32.3 32.4 33.4 0.22", "Zn 53 (4 O) 2.48 -29.1 28.0 28.4 28.6 0.90", "Zn 51 (4 O) 2.53 -22.7 24.9 25.4 25.5 0.73", "Zn 57 (4 O) 2.57 15.6 -13.9 -14.3 -14.5 0.69", "O 150 (In2Zn2) 2.71 -2.87 -2.52 -2.30 -2.73 0.75", "O 157 (InGaZn2) 2.78 -2.43 -2.13 -2.05 -2.23 0.59", "O 74 (In2Zn2) 2.84 2.53 -2.36 2.22 -2.60 0.98", "O 72 (In2Zn2) 2.91 -2.92 -2.26 -2.05 -2.42 0.52", "O 136 (GaZn2) 2.95 4.67 4.22 3.97 4.39 0.85", "O 95 (In2GaZn) 2.95 1.51 -2.23 -2.20 -2.27 0.66", "O 101 (InZn3) 2.95 1.71 1.48 1.43 1.54 0.85", "O 126 (InZn3) 2.96 -1.14 -1.67 -1.66 -1.67 0.69", "O 98 (In2Zn) 3.02 3.63 4.94 4.57 5.23 0.59", "O 111 (In2Zn2) 3.05 3.05 3.38 3.20 3.46 0.32", "O 138 (In3Zn) 3.05 -3.40 -3.39 -3.16 -3.63 0.20", "In 10 (5 O) 3.41 283 326 322 343 0.69", "O 112 (In3) 3.43 5.19 4.17 3.92 4.41 0.27", "In 14 (6 O) 3.45 -202 173 172 186 0.94", "O 122 (In2Zn2) 3.54 -2.35 -2.62 -2.52 -2.70 0.61", "Zn 65 (4 O) 3.67 -28.1 -28.0 -28.3 -29.4 0.45", "Zn 63 (4 O) 3.84 -18.5 -21.2 -21.5 -22.2 0.84", "O 75 (InZn2) 3.85 -3.15 -2.90 -2.79 -2.91 0.90", "O 139 (In3Zn) 3.86 -3.07 -2.85 -2.68 -3.07 0.65", "Zn 60 (4 O) 3.87 26.7 27.7 28.2 28.1 0.68", "In 2 (5 O) 3.90 168 -155 -155 -164 0.64", "O 99 (In2Zn2) 3.94 -1.81 -2.13 -2.07 -2.22 0.60", "O 158 (In2GaZn) 3.97 3.27 3.34 3.10 3.50 0.80"]}, "run_times": ["r²SCAN ground state, with core levels and field gradients, in VASP, 2 runs (168 to 169 atoms): 660 to 837 s each on 16 vCPUs (AMD EPYC, Intel Xeon).", "LAK ground state, with core levels and field gradients, in VASP (169 atoms): 920 s on 16 vCPUs (Intel Xeon).", "HSE06 ground state, with core levels and field gradients, in VASP (169 atoms): 4,026 s on 16 vCPUs (AMD EPYC)."]}